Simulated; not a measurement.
{"formula": "Ti2Fe3Si", "space_group": "P6_3/mmc", "property": "plasma frequency and Fermi velocity", "method": {"name": "r²SCAN", "program": "The DFT code and BoltzTraP2 26.3.1", "known_error": "In our tests on 28 metals, its plasma frequencies missed the measured ones by 13% in the median and were mostly too high, most of all in the magnets Fe and FeSn, at 1.7 and 2.6 times the measured."}, "notes": ["BoltzTraP2 interpolated the bands from 120 irreducible k-points. The sums over the Fermi surface are at 300 K, without spin–orbit coupling. The plasma frequency is Drude's, unscreened. All electrons are taken to have one mean free path λ, which isn't calculated. Correlations that make electrons heavier are left out.", "These are the figures of the magnetic order that is given, and can change much with that order.", "The remaining notes are on the crystal's structure and ground state.", "r²SCAN can give a metal moments that are too large, or that the real one lacks, and can choose the wrong order."], "structure": {"cell": {"a": 4.785, "c": 7.809}, "sites": [["Ti", "4f", "1/3", "2/3", 0.0626], ["Fe", "6h", 0.8298, 0.6596, 0.25], ["Si", "2a", 0, 0, 0]], "relaxed_in": "r²SCAN", "starting_structure": "a calculated one from the Alexandria database"}, "values": {"plasma_frequency_eV": 2.57, "rms_fermi_velocity_1e5_m_per_s": 3.0, "resistivity_times_mean_free_path_1e-16_ohm_m2": 24.5, "lowest_plasma_frequency_eV": 2.09, "highest_plasma_frequency_eV": 3.32, "resistivity_times_mean_free_path_along_best_axis_1e-16_ohm_m2": 16.8, "resistivity_times_mean_free_path_along_worst_axis_1e-16_ohm_m2": 31.9, "spin_polarisation_of_current_percent": 54}, "ground_state": {"method": "r²SCAN", "program": "dft", "energy_above_hull_meV_per_atom": 0, "magnetic_order": "ferrimagnetic"}, "notes_on_the_results": {"notes": ["The plasma frequency is 2.09 eV in the ab plane and 3.32 along c, with a root mean square of 2.57.", "The resistivity times λ is 31.9 × 10⁻¹⁶ Ω m² in the ab plane and 16.8 along c, with a harmonic mean of 24.5.", "The mean plasma frequency is 2.26 eV for the majority spin and 1.23 eV for the minority spin, which add in squares. In these sums the two spins have 0.24 and 0.12 states per eV and atom, with root-mean-square velocities of 3.21 and 2.51 × 10⁵ m/s. With one relaxation time, the current's spin polarisation is 54%, in favour of the majority spin."]}, "run_times": {"this_property": ["r²SCAN single point with band energies, 3 runs (12 atoms, 847 k-points, spin-polarised): from 15 s (bands at 56 k-points) to 41 s (bands at 320 k-points) on 16 vCPUs (AMD EPYC), summing to 76 s.", "BoltzTraP2, band interpolation and Boltzmann transport, 2 runs (12 atoms, 13 bands): 7 s (56 irreducible k-points) and 7 s (120 irreducible k-points) on 4 vCPUs (AMD EPYC).", "Together these used 21 vCPU-minutes."]}}